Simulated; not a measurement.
{"formula": "La3Se4", "space_group": "I-43d", "property": "sound speeds, the Debye temperature, and rough estimates of the thermal conductivity", "method": {"name": "Christoffel's equation for sound, starting from the crystal as relaxed in optB88-vdW", "program": "VASP 6.6.1", "run_in": "optB88-vdW", "by_quantity": ["Debye temperature, longitudinal speed of sound, transverse speed of sound: optB88-vdW, from the elastic constants"], "in_general": "The elastic constants, from strained cells in the ground state's own method, give the speeds and the Debye temperature. Cahill's model gives the conductivity of a glass, and Slack's formula a rough one for the crystal, with no scattering calculated and the anharmonicity guessed from Poisson's ratio. In our test on 51 measured crystals, with r²SCAN's elastic constants, Slack's was typically off by a factor of 2.6, either way. The ground state's own program gives the stresses. Our own scripts fit the elastic constants to them, and apply the published formulas."}, "caution": "Some of these results are doubtful; see the notes after them.", "values": {"longitudinal_sound_speed_of_a_polycrystal_in_km/s": 4.03, "shear_sound_speed_of_a_polycrystal_in_km/s": 2.07, "Debye_mean_of_the_sound_speeds_in_km/s": 2.32, "highest_sound_speed_in_any_direction_in_km/s": 4.1, "lowest_sound_speed_in_any_direction_in_km/s": 2.01, "acoustic_impedance_of_a_polycrystal_in_MRayl": 26.1, "Debye_temperature_from_the_elastic_constants_in_K": 230, "least_lattice_thermal_conductivity_at_300_K_by_Cahill's_model_in_W/(m_K)": 0.48, "lattice_thermal_conductivity_at_300_K_by_Slack's_formula_in_W/(m_K)": null}, "structure": {"cell": {"a": 9.094}, "sites": [["La", "12a", 0.375, 0, 0.25], ["Se", "16c", 0.0751, 0.0751, 0.0751]], "relaxed_in": "optB88-vdW", "starting_structure": "a measured one from the Crystallography Open Database"}, "notes_on_the_results": {"notes": ["Sound, from the elastic constants by VASP's optB88-vdW: in a polycrystal 4.03 km/s lengthwise and 2.07 in shear, from a bulk modulus of 68.1 GPa, a shear modulus of 27.7 GPa and a density of 6.47 g/cm³. Its acoustic impedance is 26.1 MRayl.", "The three waves' speeds in km/s are 4.10, 2.01 and 2.01 along a. Over all directions they range from 2.01 to 4.10.", "Debye temperature: 230 K, from a mean speed of 2.32 km/s, which is over the single crystal's directions and weights the slowest waves most.", "Cahill's model gives 0.48 W/(m K) at 300 K for the conductivity that its lattice would have as a glass, which is roughly the least that it could have.", "In optB88-vdW it is a metal, whose electrons carry and scatter heat, so Slack's estimate is left out.", "A strain moves atoms by up to 0.07 Å, so a constant may depend on the strain's size."]}, "run_times": {"this_calculation": ["The learned potential PET-OMat, finite-difference Hessian to precondition DFT's relaxation, 3 runs (14 atoms): 8 s each on 4 vCPUs (Intel Xeon), summing to 24 s.", "VASP, optB88-vdW relaxation in a fixed cell for the elastic constants, 3 runs (14 atoms, 8×8×8 k-mesh): from 4.5 min (2 steps) to 41 min (4 steps) on 16 vCPUs, summing to 81 min.", "VASP, optB88-vdW single point for the elastic constants (14 atoms, 8×8×8 k-mesh): 3.9 min on 16 vCPUs (AMD EPYC).", "Together these used 23 vCPU-hours."]}}